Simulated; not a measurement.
{"formula": "La2Cu3Zn2", "space_group": "C2/m", "property": "electric field gradients and quadrupole couplings", "method": {"name": "r²SCAN", "program": "dft", "known_error": "In our tests on 74 crystals, 83 quadrupole couplings of various elements lay typically 10% from the measured ones, and within 25% four times in five, though small ones can be far off."}, "notes": ["The gradients are for atoms at rest. Vzz is the tensor's principal value of largest size. A coupling is the size of eQVzz/h, for the isotope's tabulated quadrupole moment Q (Stone, IAEA, INDC(NDS)-0833, 2021). A site's number counts its element's sites in the structure's order."], "caution": "Some of these results are doubtful; see the notes after them.", "structure": {"cell": {"a": 10.579, "b": 4.279, "c": 6.849, "beta": 110.59}, "sites": [["La", "4i", 0.3249, 0, 0.2816], ["Cu", "2a", 0, 0, 0], ["Cu", "4i", 0.0534, 0, 0.3702], ["Zn", "4i", 0.4072, 0, 0.8173]], "relaxed_in": "r²SCAN", "starting_structure": "a calculated one from the Alexandria database"}, "values": {"sites": {"La": {"Vzz_1e21_V_per_m2": -2.21, "asymmetry": 0.39, "isotope": "139La", "quadrupole_coupling_size_MHz": 11.0, "highest_NQR_line_MHz": 2.32}, "Cu1": {"Vzz_1e21_V_per_m2": 3.81, "asymmetry": 0.24, "Vzz_axis": "at 88° to its shortest bond (to Cu)", "isotope": "63Cu", "quadrupole_coupling_size_MHz": 20.3, "highest_NQR_line_MHz": 10.2}, "Cu2": {"Vzz_1e21_V_per_m2": -6.49, "asymmetry": 0.95, "Vzz_axis": "at 24° to its shortest bond (to Cu)", "isotope": "63Cu", "quadrupole_coupling_size_MHz": 34.5, "highest_NQR_line_MHz": 19.7}, "Zn": {"Vzz_1e21_V_per_m2": 5.57, "asymmetry": 0.64, "isotope": "67Zn", "quadrupole_coupling_size_MHz": 16.4, "highest_NQR_line_MHz": 4.61}}}, "ground_state": {"method": "r²SCAN", "program": "dft", "energy_above_hull_meV_per_atom": 55, "magnetic_order": "none"}, "notes_on_the_results": {"notes": ["By Löwdin's projections, Cu1's d orbitals hold 9.78 electrons, and dxy + dx²−y² − (dxz + dyz)/2 − dz² is −0.02, with z along the axis of Vzz; Cu2's d orbitals hold 9.73 electrons, and dxy + dx²−y² − (dxz + dyz)/2 − dz² is 0.00, with z along the axis of Vzz. These counts move charge from anions to cations, so they compare only between sites with like neighbours, and to about 0.03 electron. A positive imbalance makes Vzz more positive, but uneven p orbitals, which aren't counted, often outweigh it.", "At La and Zn, a coarser mesh of k-points may change the gradient by up to a quarter, or by 0.04 × 10²¹ V/m² where it is small.", "Where the asymmetry is near 1, Vzz's sign and axis say little.", "The remaining notes are on the crystal's structure and ground state.", "Another structure of this formula, one from Alexandria in space group Cmcm, lies 22 meV per atom below the crystal."]}, "run_times": {"this_property": ["r²SCAN single point with electric field gradients, 2 runs (7 atoms): 18 s (1,200 k-points) and 46 s (2,800 k-points) on 16 vCPUs (AMD EPYC).", "r²SCAN single point (7 atoms, 576 k-points): 2.2 min on 4 vCPUs (Intel Xeon).", "Together these used 26 vCPU-minutes."]}}